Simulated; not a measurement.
{"formula": "Cs3RbTl2H6", "space_group": "P-3m1", "property": "spin–orbit splittings at the band edges", "method": {"name": "r²SCAN with spin–orbit coupling", "program": "dft", "known_error": "In our tests on 11 semiconductors with no atom heavier than tellurium, r²SCAN's split-off energies were typically 5% under the measured ones (in Carrier and Wei, arXiv:cond-mat/0403409), while its gaps are usually too narrow, and its spin splittings have had only one test against measurement (Sakano et al., arXiv:1205.3005)."}, "notes": ["The bands, and so the gap, were made self-consistent with spin–orbit coupling, with no atom moved.", "The crystal has an inversion, which with time reversal keeps every level twofold, so no band's spins are split.", "The remaining notes are on the crystal's structure and ground state.", "The gap in r²SCAN+rVV10 is typically 20 to 30% too narrow, by our tests."], "structure": {"cell": {"a": 6.546, "c": 8.206}, "sites": [["Cs", "1a", 0, 0, 0], ["Cs", "2d", "1/3", "2/3", 0.3324], ["Rb", "1b", 0, 0, 0.5], ["Tl", "2d", "1/3", "2/3", 0.8486], ["H", "6i", 0.1915, 0.8085, 0.7011]], "relaxed_in": "r²SCAN+rVV10", "starting_structure": "a calculated one from the Alexandria database"}, "values": {"r²SCAN_gap_without_the_coupling_eV": 1.84, "r²SCAN_gap_with_the_coupling_eV": 1.82, "valence_top_at": "Γ", "conduction_bottom_at": "K", "valence_spin_splitting_meV": 0, "valence_spin_splitting_coefficient_α_eV_Å": 0, "conduction_spin_splitting_meV": 0, "conduction_spin_splitting_coefficient_α_eV_Å": 0}, "ground_state": {"method": "r²SCAN+rVV10", "program": "dft", "energy_above_hull_meV_per_atom": 0, "magnetic_order": "none"}, "notes_on_the_results": {"notes": ["Without the coupling, neither edge is a threefold level that lies clear of the other bands, so no split-off energy is given."]}, "run_times": {"this_property": ["r²SCAN single point, 2 runs (12 atoms): 6 s (36 k-points) and 14 s (144 k-points) on 4 vCPUs (Intel Xeon).", "r²SCAN single point with band energies, 2 runs (12 atoms, 36 k-points): 7 s (bands at 8 k-points) and 24 s (bands at 47 k-points) on 4 vCPUs.", "r²SCAN+SOC single point with band energies (12 atoms, 36 k-points, with a search for the band edges over many further k-points): 8 s on 16 vCPUs (AMD EPYC).", "Together these used 5.5 vCPU-minutes."]}}